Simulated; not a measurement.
{"formula": "Pt2SnTe3", "space_group": "P-3m1", "property": "band gap", "method": {"name": "HSE06, without phonons or spin–orbit coupling, but for the values that name the coupling", "program": "dft", "known_error": "In our tests HSE06 closed several narrow gaps, of up to 0.3 eV, and an optical one of 0.75 eV. A zero can also be false where the real crystal has a lower symmetry."}, "notes": ["The calculation keeps the crystal's symmetry, so it could miss a gap that needs orbitals or charges to order, or atoms to pair."], "values": {"band_gap_eV": 0.0, "band_gap_with_spin_orbit_eV": 0.0}, "structure": {"cell": {"a": 8.001, "c": 5.321}, "sites": [["Pt", "1a", 0, 0, 0], ["Pt", "3e", 0.5, 0, 0], ["Sn", "2d", "1/3", "2/3", 0.2872], ["Te", "6i", 0.171, 0.829, 0.7443]], "relaxed_in": "r²SCAN+rVV10", "starting_structure": "a calculated one from the Alexandria database"}, "ground_state": {"method": "r²SCAN+rVV10", "program": "dft", "energy_above_hull_meV_per_atom": 77, "band_gap_eV": 0.0, "band_gap_with_spin_orbit_eV": 0.0, "magnetic_order": "none"}, "notes_on_the_results": {"notes": ["When HSE06 is made self-consistent with spin–orbit coupling, there is still no gap."]}, "run_times": {"this_property": ["HSE06 single point with band energies (12 atoms, 60 k-points, bands at 11 k-points): 72 s on 16 vCPUs (AMD EPYC).", "HSE06 single point (12 atoms, 60 k-points): 29 s on 16 vCPUs (Intel Xeon).", "r²SCAN+SOC single point with band energies (12 atoms, 112 k-points, with a search for the band edges over many further k-points): 27 s on 16 vCPUs (AMD EPYC).", "HSE06+SOC single point with band energies (12 atoms, 60 k-points, bands at 3 k-points): 8.0 min on 16 vCPUs (Intel Xeon).", "r²SCAN single point, 2 runs (12 atoms): 9 s (36 k-points) and 26 s (288 k-points) on 4 vCPUs (Intel Xeon).", "r²SCAN single point with band energies (12 atoms, 180 k-points, bands at 123 k-points): 15 s on 16 vCPUs (AMD EPYC).", "Together these used 2.8 vCPU-hours."]}}